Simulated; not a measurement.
{"formula": "Sr2CaF6", "space_group": "Immm", "property": "relaxed structure and formation energy", "method": {"name": "r²SCAN", "program": "dft", "known_error": "On oxides and halides in our tests, it missed measured formation enthalpies by 0.07 eV per atom and volumes by 1% on average. Its competing phases and elements may have used one too. Put on one zero, their energies agreed within 0.13 meV per atom in nine of ten, but about one magnetic run in fifty ended in another state."}, "notes": ["A learned potential took the relaxation's first steps, and DFT finished it. No distortion of lower symmetry was looked for, except any that an order of spins or orbitals brings, so the crystal may be unstable against one.", "The hull is built from a list of measured and predicted phases of these elements, in the same method. Most of those were relaxed by a learned potential and then loosely by DFT, which in a few left the potential's cell as it was.", "A label such as F1 counts that element's sites, in the structure's order.", "The formation energy is relative to fcc Sr (ferromagnetic in r²SCAN, unlike the real metal; the moments lower that metal by about 8 meV per Sr atom), fcc Ca and F₂ molecules.", "Our list of phases has no other structure of this formula, so none was compared.", "The gap of a halide in r²SCAN is typically 25 to 35% too narrow, by our tests."], "structure": {"cell": {"a": 4.017, "b": 5.687, "c": 12.008}, "sites": [["Sr", "4i", 0, 0, 0.335], ["Ca", "2a", 0, 0, 0], ["F", "4h", 0, 0.2637, 0.5], ["F", "8l", 0, 0.243, 0.161]], "relaxed_in": "r²SCAN", "before_relaxation": {"source": "a calculated one, made by putting other elements into a structure from the Materials Project or the Crystallography Open Database and relaxing it with the learned potential PET-OMat", "space_group": "Immm", "cell": {"a": 4.069, "b": 5.768, "c": 12.156}, "sites": [["Sr", "4i", 0, 0, 0.3351], ["Ca", "2a", 0, 0, 0], ["F", "4h", 0, 0.2633, 0.5], ["F", "8l", 0, 0.2434, 0.1614]]}}, "values": {"formation_energy_eV_per_atom": -4.23, "energy_above_hull_meV_per_atom": 12, "cohesive_energy_eV_per_atom": 5.45, "band_gap_eV": 7.65, "gap_is_direct": false, "least_direct_gap_eV": 7.73, "density_g_per_cm3": 3.99, "volume_Å3_per_atom": 15.24, "magnetic_order": "none", "dimensions_of_bonding": 3, "is_polar": false, "nearest_neighbours_Å": {"Ca–F": 2.38, "Sr–F": 2.48}, "neighbours": {"Sr": "8 F (4 at 2.48, 2 at 2.49 and 2 at 2.50 Å) [SrF₈ cube]", "Ca": "8 F (4 at 2.38 and 4 at 2.42 Å) [CaF₈ cube]", "F1": "2 Ca at 2.42 Å and 2 Sr at 2.49 Å", "F2": "1 Ca at 2.38 Å and 3 Sr (2 at 2.48 and 1 at 2.50 Å)"}, "shortest_distances_of_other_pairs_Å": {"Sr–Sr": 3.96}, "lowest_mixture_of_other_formulas": [{"formula": "SrF2", "space_group": "Fm-3m", "share_of_atoms": 0.667, "formation_energy_eV_per_atom": -4.24, "structure_is_from": "the Materials Project"}, {"formula": "CaF2", "space_group": "Fm-3m", "share_of_atoms": 0.333, "formation_energy_eV_per_atom": -4.245, "structure_is_from": "the Materials Project"}], "energy_above_that_mixture_meV_per_atom": 12}, "notes_on_the_results": {"notes": ["Through its 8 F, Sr shares edges with 7 Sr and 5 Ca. Through its 8 F, Ca shares edges with 10 Sr and 2 Ca.", "The relaxed crystal is itself among the listed phases, one from Alexandria.", "No moments survive from a start with parallel spins.", "The band gap is indirect, from the zone-boundary point k = (0, 0, 1) to Γ. The least direct gap lies at Γ. Here k is in the reciprocal axes of the conventional cell."]}, "run_times": {"relaxation_and_ground_state": ["r²SCAN single point, 2 runs (9 atoms): 5 s (64 k-points, spin-polarised) and 7 s (243 k-points) on 4 vCPUs (Intel Xeon).", "r²SCAN relaxation (9 atoms, 64 k-points, 5 steps): 6 s on 4 vCPUs (AMD EPYC 9R45).", "r²SCAN single point with band energies, 2 runs (9 atoms, 64 k-points): 7 s (bands at 20 k-points) and 9 s (bands at 97 k-points) on 4 vCPUs.", "Together these used 2.3 vCPU-minutes."]}}